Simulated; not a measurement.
{"material": "amorphous SiO₂/largely crystalline HfO₂ with an oxide layer of 75% Sr and 25% Ti", "family": "dipole layers between amorphous silica and largely crystalline hafnia", "design": {"dopant": "Ti", "codopant": "Sr", "share": 75}, "added_cations_1e14_per_cm2": {"Sr": 5.44, "Ti": 1.81}, "method": "Learned potentials made this structure. NEP89 quenched the two films, and PET-MAD relaxed them, and then, with every mass set to 25 u, melted the middle of the stack at 5000 K, held it at 3200 K for 4.5 ps, cooled it to 1400 K in 9 ps and then to 100 K, and relaxed it. r²SCAN at 500 eV (PAW, Γ point, dipole correction) then relaxed it for up to 12 steps, towards 0.12 eV/Å. Atoms tagged 0 stayed where the potentials put them, and those tagged 2 moved as one body. The undoped stacks' and crystalline oxides' values were calculated beforehand in the DFT code, with the same PAW files. A threshold shift is the vacuum step of a blank, which is the same stack with a layer of HfO₂, less this stack's.", "check_against_measurements": "This method missed its check: for six elements, differences between mean shifts were 0.32 V off, where 0.25 was allowed and predicting no change gives 0.44. That supports a large change's direction, and not its size. The other quantities are unchecked. Measured with Sr alone, in other stacks: the most negative of five caps of unknown dose (Kirsch et al., Applied Physics Letters, 2008), whose shifts were 0.25 to 0.6 V in size (Sivasubramani et al., VLSI Symposium 2007). Measured with Ti alone, in other stacks: about +0.25 V for 1 nm of its oxide (Maeng et al., Applied Physics Letters 96, 082905, 2010).", "limits": "There is no silicon channel, gate metal or fixed charge, and the layer was put at the interface by hand. The potentials have no explicit long-range electrostatics. PET-MAD's energies favour large dipoles more than r²SCAN's do, so it probably exaggerates differences between layers. The slab's free faces can set its gap. The melt's height is fixed by an assumed volume for each oxide, which the added thickness mostly repeats.", "note": "This is one small glass. Its step scatters from glass to glass by 0.6 to 1.2 V, depending on the layer, so only the mean of many is a prediction. A state's shares are as the DFT code divides it among the atoms, and another division would give other shares.", "zero_of_the_shifts": "The blank only adds HfO₂ to HfO₂, which should shift nothing, yet its vacuum step lies 0.26 ± 0.05 V from that of the stack with no layer, for an unknown cause. So the zero of these shifts is unsure by about that much, and those from the blank were mostly more negative than the measured ones.", "threshold_shift_of_all_cells_V": {"mean": -0.927, "standard_error": 0.08, "cells": 128, "mean_from_the_stack_with_no_layer": -0.662}, "r2SCAN": {"vacuum_step_hafnia_less_silica_eV": -0.83, "slab_gap_eV": 2.791, "highest_filled_state_shares": {"Si": 0.04, "O": 0.94, "Hf": 0.0, "Sr": 0.02, "Ti": 0.0}, "lowest_empty_state_shares": {"Si": 0.0, "O": 0.28, "Hf": 0.08, "Sr": 0.01, "Ti": 0.63}, "threshold_shift_V": -0.566, "largest_force_left_eV_per_angstrom": 0.078, "dopants": {"Sr": {"effective_coordination_number": 4.96, "oxygen_bond_angstrom": 2.524, "share_of_its_oxygens_on_Si": 0.63, "share_of_its_oxygens_on_Hf": 0.52}, "Ti": {"effective_coordination_number": 3.65, "oxygen_bond_angstrom": 1.808, "share_of_its_oxygens_on_Si": 0.0, "share_of_its_oxygens_on_Hf": 0.86}}, "Si_O_Si_bridges": 42, "oxygens_on_one_Si": 12, "O_O_bonds": 0}, "structure_from_the_learned_potentials": {"cell_angstrom": [10.5, 10.5, 29.0], "elements": "Si O O Si O O O O O O O O O O Si O O O O Si O Si O Si O O O Si O O Si O Si Si O O O O O Si O O Si Si Si Si Si O O O O O O Si Si O O O Si Si Si Si O O O O O O Si Si O O O O Hf O O Hf Hf O O Hf O O O O O Hf Hf O O Hf Hf O O Hf O O O O O Hf O O O Hf Hf Hf O O Hf O O O Hf O O O O O O O O Hf O Hf Hf Hf Hf O O O O O O O O Hf Hf Hf Hf O O O Sr O Sr O O O Ti O O O Ti Sr O Sr O O Sr Sr", "tags": "100111110011010010000000101011011001100100010100000110010011110011111001221221222221111112221121211121212221121212221122112211212111221212221111111111111111111111", "positions_angstrom": [[5.735, 6.235, 9.701], [6.033, 1.217, 6.302], [3.886, 8.082, 8.618], [2.887, 4.408, 12.643], [0.92, 1.72, 12.038], [0.228, 7.195, 11.717], [0.009, 1.074, 9.487], [6.285, 7.689, 9.473], [4.447, 2.524, 8.029], [1.002, 2.716, 5.266], [3.839, 3.575, 11.733], [9.078, 0.327, 13.14], [8.086, 0.843, 7.988], [1.382, 7.73, 9.651], [3.244, 1.565, 8.559], [6.092, 9.52, 7.835], [1.391, 4.81, 11.978], [9.304, 9.105, 8.037], [6.905, 5.936, 6.031], [1.547, 9.244, 5.869], [5.449, 5.414, 8.281], [9.769, 4.477, 8.498], [0.288, 3.91, 7.398], [2.596, 6.413, 5.992], [6.632, 10.438, 12.359], [10.462, 9.365, 5.59], [8.176, 0.96, 10.568], [6.982, 0.121, 7.005], [3.587, 5.858, 13.093], [6.909, 5.414, 10.601], [2.14, 1.703, 5.88], [9.219, 5.134, 12.052], [4.036, 7.003, 12.054], [4.805, 9.402, 8.806], [7.857, 9.764, 5.936], [8.982, 3.134, 9.069], [5.193, 8.073, 12.528], [8.753, 5.523, 7.808], [1.642, 5.239, 5.394], [2.259, 2.722, 15.302], [5.622, 3.816, 6.13], [9.032, 7.354, 5.974], [8.516, 5.862, 6.244], [8.224, 10.406, 11.845], [4.952, 2.414, 6.478], [1.137, 0.999, 10.653], [9.152, 8.893, 6.402], [4.192, 6.049, 5.973], [2.104, 0.169, 5.328], [2.278, 7.878, 5.287], [9.487, 4.816, 5.383], [2.576, 1.562, 10.036], [1.183, 9.861, 11.159], [5.515, 5.344, 6.646], [2.284, 7.912, 8.37], [4.946, 9.853, 10.47], [2.138, 6.531, 7.547], [2.01, 1.713, 7.516], [8.947, 1.476, 9.211], [1.361, 8.25, 11.151], [0.125, 5.571, 11.368], [7.562, 4.767, 11.969], [3.814, 0.082, 8.396], [1.738, 9.137, 7.473], [10.409, 5.311, 9.76], [8.544, 8.884, 11.533], [4.4, 6.272, 10.663], [4.314, 0.09, 13.087], [5.226, 9.656, 12.083], [0.465, 4.179, 5.808], [3.65, 2.209, 5.531], [7.505, 3.185, 11.968], [7.238, 10.122, 23.668], [1.991, 3.111, 23.685], [4.833, 8.512, 19.572], [1.991, 10.116, 23.673], [4.434, 6.608, 23.734], [1.102, 8.411, 19.556], [5.863, 3.112, 22.194], [9.678, 3.115, 23.731], [7.238, 3.119, 23.661], [0.618, 10.117, 22.202], [9.68, 6.619, 23.725], [0.663, 2.334, 15.296], [6.085, 9.629, 15.408], [8.422, 1.212, 16.345], [2.513, 3.642, 14.025], [5.083, 7.763, 16.25], [9.882, 4.823, 19.507], [1.99, 6.619, 23.684], [4.434, 3.106, 23.729], [0.62, 3.118, 22.21], [5.079, 5.008, 18.931], [8.678, 6.066, 18.494], [10.003, 4.866, 21.916], [9.724, 2.658, 16.738], [2.027, 8.364, 21.722], [0.887, 7.529, 17.531], [5.752, 1.12, 17.075], [2.707, 3.429, 16.675], [7.275, 8.366, 21.717], [7.347, 10.129, 17.053], [10.001, 8.368, 21.91], [0.57, 6.471, 20.025], [2.03, 4.869, 21.729], [8.533, 8.367, 23.299], [3.282, 1.359, 23.307], [6.736, 2.361, 18.397], [4.106, 6.368, 17.542], [7.276, 4.874, 21.712], [9.686, 1.257, 19.626], [4.434, 10.109, 23.732], [0.38, 4.483, 17.808], [9.68, 10.117, 23.724], [8.53, 1.366, 23.296], [7.274, 1.367, 21.71], [5.925, 8.637, 17.851], [5.532, 6.619, 20.022], [10.002, 1.37, 21.912], [4.747, 1.36, 21.91], [3.337, 8.54, 15.574], [3.237, 4.4, 19.052], [4.752, 4.863, 21.919], [3.282, 8.358, 23.307], [5.697, 3.192, 19.84], [6.725, 4.428, 15.213], [8.53, 4.866, 23.299], [5.087, 0.928, 15.028], [5.864, 10.112, 22.199], [0.275, 3.016, 20.146], [0.266, 1.442, 18.025], [0.632, 10.32, 20.116], [2.026, 1.371, 21.722], [4.75, 8.36, 21.916], [8.482, 8.519, 16.457], [7.24, 6.618, 23.678], [8.589, 3.902, 15.532], [0.621, 6.617, 22.207], [5.869, 6.613, 22.204], [3.286, 4.86, 23.312], [2.25, 5.194, 17.432], [2.955, 8.796, 19.026], [5.486, 10.177, 20.133], [5.826, 2.676, 14.624], [1.774, 10.456, 13.623], [6.188, 6.335, 15.619], [8.746, 8.336, 13.918], [3.126, 1.329, 15.238], [8.661, 3.103, 18.649], [7.88, 0.616, 18.844], [9.397, 7.548, 17.724], [7.015, 5.326, 13.378], [9.58, 8.722, 18.959], [2.743, 8.024, 11.94], [1.701, 7.749, 15.758], [8.65, 7.619, 9.57], [1.949, 6.0, 15.606], [5.526, 2.157, 11.227], [0.599, 8.502, 14.609], [6.147, 4.058, 17.365], [2.572, 1.967, 19.384], [9.584, 2.669, 13.23]]}, "structure_after_r2SCAN": {"cell_angstrom": [10.5, 10.5, 29.0], "elements": "Si O O Si O O O O O O O O O O Si O O O O Si O Si O Si O O O Si O O Si O Si Si O O O O O Si O O Si Si Si Si Si O O O O O O Si Si O O O Si Si Si Si O O O O O O Si Si O O O O Hf O O Hf Hf O O Hf O O O O O Hf Hf O O Hf Hf O O Hf O O O O O Hf O O O Hf Hf Hf O O Hf O O O Hf O O O O O O O O Hf O Hf Hf Hf Hf O O O O O O O O Hf Hf Hf Hf O O O Sr O Sr O O O Ti O O O Ti Sr O Sr O O Sr Sr", "tags": "100111110011010010000000101011011001100100010100000110010011110011111001221221222221111112221121211121212221121212221122112211212111221212221111111111111111111111", "positions_angstrom": [[5.666, 6.311, 9.65], [6.033, 1.217, 6.302], [3.886, 8.082, 8.618], [2.677, 4.47, 12.645], [0.832, 1.8, 11.993], [0.139, 7.29, 11.649], [-0.022, 1.076, 9.485], [6.198, 7.778, 9.467], [4.447, 2.524, 8.029], [1.002, 2.716, 5.266], [3.568, 3.697, 11.634], [8.99, 0.547, 13.073], [8.086, 0.843, 7.988], [1.358, 7.78, 9.632], [3.244, 1.565, 8.559], [6.092, 9.52, 7.835], [1.156, 4.878, 12.08], [9.304, 9.105, 8.037], [6.905, 5.936, 6.031], [1.547, 9.244, 5.869], [5.449, 5.414, 8.281], [9.769, 4.477, 8.498], [0.288, 3.91, 7.398], [2.596, 6.413, 5.992], [6.535, 10.447, 12.401], [10.462, 9.365, 5.59], [8.112, 0.994, 10.569], [6.982, 0.121, 7.005], [3.463, 5.887, 13.091], [6.896, 5.542, 10.468], [2.14, 1.703, 5.88], [9.03, 5.322, 12.01], [3.959, 7.016, 12.044], [4.805, 9.402, 8.806], [7.857, 9.764, 5.936], [8.979, 3.146, 9.083], [5.102, 8.118, 12.544], [8.753, 5.523, 7.808], [1.642, 5.239, 5.394], [1.813, 2.746, 15.197], [5.622, 3.816, 6.13], [9.032, 7.354, 5.974], [8.516, 5.862, 6.244], [8.122, 10.459, 11.871], [4.952, 2.414, 6.478], [1.113, 1.027, 10.651], [9.152, 8.893, 6.402], [4.192, 6.049, 5.973], [2.104, 0.169, 5.328], [2.278, 7.878, 5.287], [9.487, 4.816, 5.383], [2.563, 1.553, 10.033], [1.104, 9.906, 11.195], [5.515, 5.344, 6.646], [2.284, 7.912, 8.37], [4.917, 9.866, 10.446], [2.138, 6.531, 7.547], [2.01, 1.713, 7.516], [8.916, 1.484, 9.223], [1.31, 8.31, 11.123], [-0.014, 5.684, 11.365], [7.389, 4.895, 11.87], [3.814, 0.082, 8.396], [1.738, 9.137, 7.473], [10.367, 5.326, 9.771], [8.41, 8.921, 11.588], [4.376, 6.295, 10.666], [4.139, 0.203, 12.896], [5.116, 9.708, 12.047], [0.465, 4.179, 5.808], [3.65, 2.209, 5.531], [7.304, 3.322, 11.898], [6.411, 10.259, 23.358], [1.163, 3.248, 23.375], [4.15, 8.648, 19.252], [1.163, 10.253, 23.363], [3.607, 6.745, 23.424], [0.423, 8.501, 19.253], [5.036, 3.248, 21.884], [8.851, 3.252, 23.421], [6.411, 3.255, 23.351], [-0.21, 10.253, 21.891], [8.852, 6.755, 23.415], [0.197, 2.449, 15.066], [5.484, 9.672, 15.183], [7.937, 1.182, 16.061], [2.348, 3.664, 14.006], [4.479, 7.844, 15.937], [9.156, 4.937, 19.179], [1.163, 6.755, 23.374], [3.607, 3.243, 23.419], [-0.207, 3.254, 21.9], [4.405, 5.148, 18.611], [8.028, 6.174, 18.07], [9.176, 5.003, 21.606], [9.145, 2.704, 16.455], [1.199, 8.501, 21.412], [0.386, 7.384, 17.23], [5.232, 1.188, 16.803], [2.12, 3.423, 16.623], [6.448, 8.502, 21.406], [6.81, 10.161, 16.799], [9.174, 8.504, 21.6], [-0.22, 6.601, 19.727], [1.202, 5.005, 21.418], [7.706, 8.503, 22.988], [2.455, 1.496, 22.997], [6.056, 2.415, 18.185], [3.493, 6.417, 17.18], [6.449, 5.011, 21.402], [9.04, 1.384, 19.326], [3.606, 10.245, 23.422], [-0.294, 4.535, 17.529], [8.852, 10.253, 23.414], [7.702, 1.503, 22.986], [6.446, 1.504, 21.4], [5.268, 8.72, 17.572], [4.805, 6.741, 19.719], [9.175, 1.506, 21.602], [3.919, 1.496, 21.6], [2.697, 8.503, 15.208], [2.547, 4.64, 18.852], [3.925, 4.999, 21.609], [2.455, 8.495, 22.997], [4.908, 3.287, 19.528], [6.171, 4.482, 15.011], [7.703, 5.003, 22.989], [4.546, 0.991, 14.807], [5.037, 10.249, 21.889], [-0.456, 3.162, 19.848], [-0.315, 1.559, 17.771], [-0.149, 10.377, 19.823], [1.199, 1.508, 21.412], [3.923, 8.497, 21.606], [7.784, 8.493, 16.097], [6.412, 6.754, 23.368], [8.03, 3.984, 15.301], [-0.207, 6.754, 21.897], [5.042, 6.749, 21.894], [2.458, 4.996, 23.002], [1.562, 5.284, 17.197], [2.266, 8.869, 18.714], [4.714, 10.349, 19.808], [5.31, 2.746, 14.323], [0.746, 10.512, 13.755], [5.645, 6.432, 15.331], [7.729, 7.85, 13.714], [2.585, 1.301, 15.117], [7.976, 3.178, 18.332], [7.248, 0.688, 18.584], [8.856, 7.556, 17.244], [6.727, 5.521, 13.202], [9.025, 8.825, 18.401], [2.686, 8.024, 11.883], [1.102, 7.613, 15.423], [8.578, 7.684, 9.583], [1.315, 5.852, 15.28], [5.253, 2.216, 11.446], [-0.212, 8.296, 14.497], [5.541, 4.116, 17.075], [1.997, 2.198, 19.165], [9.451, 2.889, 12.931]]}, "run_times": ["melt and quench of 2 cells with the learned potential PET-MAD, 64 runs (162 atoms): 2,042 to 5,028 s each on 4 vCPUs (AMD EPYC, Intel Xeon).", "r²SCAN relaxation, 128 runs (162 atoms): 118 to 1,230 s each on 16 vCPUs (AMD EPYC, Intel Xeon).", "HSE06 single point, 4 runs (162 atoms): 370 to 527 s each on 16 vCPUs (AMD EPYC)."]}